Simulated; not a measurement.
{"formula": "EuTi(BO3)2", "space_group": "R-3", "property": "electric field gradients and quadrupole couplings", "method": {"name": "r²SCAN", "program": "dft", "known_error": "In our tests on 74 crystals, none a known magnet or with a U, 83 quadrupole couplings lay typically 10% from the measured ones, but small ones can be far off, and in four salts with nearly degenerate d orbitals Fe's Mössbauer splittings were mostly 1.6 to 3 times too large."}, "notes": ["The gradients are for atoms at rest. Vzz is the tensor's principal value of largest size. A coupling is the size of eQVzz/h, for the isotope's tabulated quadrupole moment Q (Stone, IAEA, INDC(NDS)-0833, 2021).", "Spin–orbit coupling is left out, which can move the gradients at and beside Eu. In our tests it moved some heavy elements' by next to nothing, and Bi's in Bi₂Se₃ by over half.", "We haven't compared a gradient at Eu with measurement, so the known error doesn't cover it.", "The gradients are those of the magnetic state, whose order, uneven filling of the orbitals or slight distortion can give a site a gradient or an asymmetry that the structure's symmetry forbids. Where it makes a site's atoms differ, the largest is given. An NQR line leaves out the hyperfine field of that order, which would split it.", "The remaining notes are on the crystal's structure and ground state.", "r²SCAN can make the volume of a compound of divalent Eu 5% too small.", "r²SCAN puts europium's filled 4f states too high, so the real gap may be much wider than r²SCAN's.", "r²SCAN can choose the wrong magnetic order, or give one to a crystal that really has none."], "caution": "Some of these results are doubtful; see the notes after them.", "structure": {"cell": {"a": 4.891, "c": 16.067}, "sites": [["Eu", "3a", 0, 0, 0], ["Ti", "3b", 0, 0, 0.5], ["B", "6c", 0, 0, 0.2367], ["O", "18f", 0.0279, 0.4196, 0.9059]], "relaxed_in": "r²SCAN", "starting_structure": "a calculated one from the Open Quantum Materials Database"}, "values": {"sites": {"Eu": {"Vzz_1e21_V_per_m2": -4.56, "asymmetry": 0.0, "isotope": "151Eu", "quadrupole_coupling_size_MHz": 99.7, "highest_NQR_line_MHz": 29.9}, "Ti": {"Vzz_1e21_V_per_m2": 0.36, "asymmetry": 0.0, "isotope": "49Ti", "quadrupole_coupling_size_MHz": 2.15, "highest_NQR_line_MHz": 0.461}, "B": {"Vzz_1e21_V_per_m2": 2.73, "asymmetry": 0.0, "Vzz_axis": "along c", "isotope": "11B", "quadrupole_coupling_size_MHz": 2.68, "highest_NQR_line_MHz": 1.34}, "O": {"Vzz_1e21_V_per_m2": 5.41, "asymmetry": 0.98, "isotope": "17O", "quadrupole_coupling_size_MHz": 3.35, "highest_NQR_line_MHz": 0.889}}}, "ground_state": {"method": "r²SCAN", "program": "dft", "energy_above_hull_meV_per_atom": 6, "magnetic_order": "ferromagnetic"}, "notes_on_the_results": {"notes": ["By Löwdin's projections, B's p orbital along the axis of Vzz holds 0.52 electrons, and the two across it 0.64 each on average. These counts move charge from anions to cations, so they compare only between sites with like neighbours, and to about 0.03 electron. In our tests an imbalance of under 0.2 electron followed the gradient poorly.", "Where the asymmetry is near 1, Vzz's sign and axis say little."]}, "run_times": {"this_property": ["r²SCAN single point with electric field gradients (10 atoms, 1,024 k-points, spin-polarised): 80 s on 16 vCPUs (Intel Xeon).", "r²SCAN single point (10 atoms, 1,024 k-points, spin-polarised): 48 s on 16 vCPUs (Intel Xeon).", "Together these used 34 vCPU-minutes."]}}